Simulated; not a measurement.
{"formula": "Mg2NbN3", "space_group": "C2/c", "property": "point defect", "of": {"defect": "W on Nb's site"}, "method": {"name": "r²SCAN supercell at one k-point, searched from several starting structures in PBEsol, relaxed in VASP, given its energies by single points in our DFT code, corrected for its size, and set against HSE06's band edges", "program": "VASP 6.6.1 for the supercells' structures, with our DFT code for their energies, our DFT code for the band edges and the permittivity, and pydefect 0.10.1 for the correction", "known_error": "Twenty donors' levels were 0.15 eV from measured ones on average, but the seven deeper than 0.1 eV were 0.4 off and the worst 1.4; formation energies were 0.5 eV off for Schottky and Frenkel pairs, nearly all in halides, and a like calculation of neutral oxygen vacancies was 0.8 eV off. All those tests but the oxygen vacancies' had VASP's energies for the supercells, and not our DFT code's. The cells weren't relaxed again in our DFT code, which would usually change the energies only slightly."}, "notes": ["Charges from +1 to −1 were calculated, in a supercell of 72 atoms whose images lie 9.5 Å apart. There, at one mean-value k-point, away from Γ, VASP relaxed eleven defect structures with PBEsol, and then, with r²SCAN, the best at each charge that the defect held. A relaxation stops, often at its first step in the second functional, once it is predicted to gain under 4 meV more in the first or 8 meV in the second, and that gain is counted. One that runs out of steps may have up to 50 meV left. The size correction (after Kumagai and Oba) uses a static permittivity of 11 to 76 by axis.", "Only the nearest neighbours are listed, so longer bonds may be left out.", "Spin–orbit coupling is left out, though it is strong in the 5d shell of W, so any level or spin that involves that shell is less sure.", "The remaining notes are on the crystal's structure and ground state.", "The gap in r²SCAN is typically 20 to 30% too narrow, by our tests."], "caution": "Some of these results are doubtful; see the notes after them.", "structure": {"cell": {"a": 9.485, "b": 6.153, "c": 5.7, "beta": 117.83}, "sites": [["Mg", "8f", 0.1649, 0.0806, 0.0772], ["Nb", "4e", 0, 0.4106, 0.25], ["N", "4e", 0, 0.0995, 0.25], ["N", "8f", 0.1563, 0.4303, 0.0736]], "relaxed_in": "r²SCAN", "starting_structure": "a calculated one from the Materials Project"}, "values": {"host_band_gap_eV": 2.31, "stable_charges": [1, 0], "further_charges_may_be_stable": true, "transition_levels": [{"charges": "+1/0", "above_valence_band_eV": null, "below_conduction_band_eV": null}], "formation_energy_with_fermi_level_at_valence_band_top_eV": {"+1": -1.18, "0": null}, "formation_energy_with_fermi_level_in_mid_gap_eV": -0.03, "growth_for_these_energies": {"favours_the_defect": "most", "chemical_potentials_from_elements_at_0_K_eV": {"W": -0.3, "Nb": -1.3}, "in_equilibrium_with": ["solid MgWN₂ (structure by analogy)", "solid Mg₃WN₄ from OQMD"]}, "unpaired_electrons": {"+1": 0, "0": 1}}, "ground_state": {"method": "r²SCAN", "program": "our DFT code", "energy_above_hull_meV_per_atom": 0, "magnetic_order": "none"}, "notes_on_the_results": {"notes": ["Aligned by the mean electrostatic potential, HSE06's valence-band top lies 0.48 eV below r²SCAN's, and its conduction-band bottom 0.25 eV above r²SCAN's, whose gap is 1.58 eV with the supercell's settings. Unless it is said below, a deep level stays put while those edges move, so its depth changes by that edge's shift.", "The formation energies and levels are from single points in our DFT code with r²SCAN, at the same k-point, on the structures that VASP relaxed: the perfect cell's and the defect's at charges of +1 and −1, and also as the trapped electron distorts it. The elements' energies are our DFT code's too, as the chemical potentials are. The structures, the spins, the orbitals that decide which states count and the relaxation that follows a capture are VASP's. So are r²SCAN's own gap and band edges above.", "It isn't known whether the defect can turn negative.", "At a charge of +1, it has 5 N at 1.85 to 2.10 Å, where Nb had 5 N at 1.91 to 2.15 Å. At a charge of 0 the defect has the localised electron. 44% of its orbital is on one W, with 19% in all on two Nb nearby. The W's 5 bonds to N, of 1.85 to 2.10 Å, lengthen by between 0.00 and 0.06 Å.", "The following capture's numbers are only for information, and aren't settled, since the energy of one of its two charges isn't. At a charge of 0 the defect can capture a hole from the valence-band top, which frees 2.07 eV. The atoms then move, by 1.2 amu^½ Å in mass-weighted distance, and give 0.51 eV to phonons, so the emission peaks at 1.55 eV. Of that relaxation, 0.23 eV is the correction for the cell's size, mostly for the ions' polarisation beyond it. The motion and its forces are only those within the cell. By the forces that set off that motion, the phonons' mean energy is 75 meV, and so the Huang–Rhys factor is 6.9. That makes the band 0.46 eV wide at half its height in the cold, and 0.49 eV at 300 K. The two states' parabolas cross 1.2 eV up, which is the classical barrier to capture without light. Any error in HSE06's gap passes into these energies.", "Where W has a partly filled d or f shell, its levels are less sure, since r²SCAN misplaces such a shell. At a charge of −1 the extra electrons spread widely from each of the search's usual starting structures that settled in PBEsol, whose conduction band lies too low. So four distorted starting structures were relaxed again at a k-point where that band lies 0.45 eV higher. None gave a settled structure with those electrons localised in the gap. A DX centre isn't ruled out.", "At a charge of 0 the electron is loosely trapped. In our tests such ones came out up to 1.1 eV deeper than in HSE06, so that charge's energy and levels aren't settled.", "These numbers aren't settled, and are only for information. With the Fermi level at the valence-band top, the formation energy came out at 0.89 eV at a charge of 0. A localised carrier's energy is from an orbital of the distorted cell without it, and moves with its band edge from r²SCAN to HSE06. Counted from the valence-band top, the runs put the level (+1/0) at 2.07 eV.", "N₂ is taken as no richer than at 1000 K and 1 bar, and all else is at 0 K. With the Fermi level less than 1.18 eV above the valence-band top its energy is below zero, so it would form until it had pushed the Fermi level back."]}, "run_times": {"this_property": ["Our DFT code, r²SCAN single point (12 atoms, 60 k-points): 6 s on 4 vCPUs (Intel Xeon 6975P-C).", "Our DFT code, HSE06 single point with band energies (12 atoms, 60 k-points, bands at 5 k-points): 46 s on 16 vCPUs (AMD EPYC).", "Our DFT code, r²SCAN single point with band energies (12 atoms, 5×5×5 k-mesh, bands at 4 k-points): 9 s on 4 vCPUs (AMD EPYC).", "Our DFT code, r²SCAN DFPT Γ-point phonons, permittivity and Born charges with their ground state (12 atoms, 105 k-points, further k-points of its own for the field's response): 44 s on 16 vCPUs (Intel Xeon).", "pydefect, finite-size charge corrections, 19 runs: 2 to 6 s each on 4 vCPUs, summing to 62 s.", "Our DFT code, r²SCAN single point, 4 runs (72 atoms, 1 k-point): from 13 s (charged cell) to 26 s (spin-polarised, charged cell) on 4 vCPUs (Intel Xeon), summing to 73 s.", "Our DFT code, r²SCAN single point with band energies (12 atoms, 5×5×5 k-mesh, bands at 16 k-points): 8 s on 4 vCPUs (Intel Xeon).", "Its runs, timed or not, include those on the perfect crystal, and any on an element, but not those behind its hull of competing phases."]}}